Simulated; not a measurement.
{"formula": "Th3Au2Si4", "space_group": "C2/m", "property": "Bader charges", "method": {"name": "r²SCAN, with Bader's analysis of the density", "program": "our DFT code", "known_error": "In our tests on over 100 crystals, our DFT code's and VASP's mean charges of an element differed by 0.01 e in the median, and by about 0.3 e at most, in perchlorates, where our DFT code's match a calculation with all the electrons."}, "notes": ["Sites are numbered by element in the order of the structure's list, and are given only where an element's atoms differ by 0.05 e or more.", "A Bader charge is not an oxidation state: in a salt it's usually smaller, and in an alloy it also counts how the atoms share the space.", "Our own script averages the atoms' charges, and gives any maximum of the density on a bond between two like atoms of a non-metal or metalloid to those atoms.", "Electrons between the atoms, as in an electride, count as an atom's unless the density has a maximum there.", "The values leave out spin–orbit coupling."], "values": {"mean_charges_e": {"Th": 1.79, "Au": -1.66, "Si": -0.51}, "charges_of_unlike_sites_e": {"Si1": -0.36, "Si2": -0.65}, "mean_basin_volumes_Å3": {"Th": 22.9, "Au": 25.1, "Si": 18.9}}, "structure": {"cell": {"a": 11.147, "b": 4.235, "c": 8.363, "beta": 99.73}, "sites": [["Th", "2a", 0, 0, 0], ["Th", "4i", 0.3347, 0, 0.3253], ["Au", "4i", 0.3873, 0, 0.7197], ["Si", "4i", 0.0605, 0, 0.398], ["Si", "4i", 0.2768, 0, 0.949]], "relaxed_in": "r²SCAN", "starting_structure": "a calculated one from the Alexandria database"}, "ground_state": {"method": "r²SCAN", "program": "our DFT code", "energy_above_hull_meV_per_atom": 0, "magnetic_order": "none"}, "run_times": {"this_property": ["Our DFT code, r²SCAN single point with Bader charges (9 atoms, 480 k-points): 15 s on 16 vCPUs (Intel Xeon)."]}}